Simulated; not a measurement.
{"formula": "RbBa2Mn2F11", "space_group": "I4/mmm", "property": "relaxed structure and formation energy", "method": {"name": "r²SCAN+U (U = 1.7 eV on Mn)", "program": "dft", "known_error": "On oxides and halides with a U in our tests, it missed measured formation enthalpies by 0.03 eV per atom and volumes by 1% on average. Its competing phases and elements may have used any of our builds. Put on one zero, their energies agreed within 0.13 meV per atom in nine of ten, but about one magnetic run in fifty ended in another state."}, "notes": ["A learned potential took the relaxation's first steps, and DFT finished it. No distortion of lower symmetry was looked for, except any that an order of spins or orbitals brings, so the crystal may be unstable against one.", "The hull is built from a list of measured and predicted phases of these elements, in the same method. Most of those were relaxed by a learned potential and then loosely by DFT, which in a few left the potential's cell as it was.", "The energies of the metals with a U, and of O₂, F₂ and Cl₂, each have a shift that is fitted to measured formation enthalpies.", "In our tests on fluorides of Cr and Co, the method favoured the metal's higher valence by about 0.2 eV per metal atom, which bears on the energy above the hull.", "A label such as F1 counts that element's sites, in the structure's order.", "The formation energy is relative to bcc Rb, bcc Ba, Mn's fitted energy and F₂'s fitted energy.", "Our list of phases has no other structure of this formula, so none was compared.", "Its gap is called direct or indirect in the zone of the magnetic cell, which is twice as large as the crystal's primitive cell and folds its bands.", "In our tests on five chlorides and bromides, the gap in r²SCAN with a U was up to 1.5 eV too narrow. We have tested no fluoride, whose gap may be several eV too narrow.", "r²SCAN+U can choose the wrong magnetic order, or give one to a crystal that really has none."], "caution": "Some of these results are doubtful; see the notes after them.", "structure": {"cell": {"a": 5.722, "c": 16.478}, "sites": [["Rb", "2a", 0, 0, 0], ["Ba", "4d", 0, 0.5, 0.25], ["Mn", "4e", 0, 0, 0.3795], ["F", "2b", 0, 0, 0.5], ["F", "4e", 0, 0, 0.2495], ["F", "16m", 0.2298, 0.2298, 0.3683]], "relaxed_in": "r²SCAN+U (U = 1.7 eV on Mn)", "before_relaxation": {"source": "a calculated one, made by putting other elements into a structure from the Materials Project or the Crystallography Open Database and relaxing it with the learned potential PET-OMat", "space_group": "I4/mmm", "cell": {"a": 5.876, "c": 16.527}, "sites": [["Rb", "2a", 0, 0, 0], ["Ba", "4d", 0, 0.5, 0.25], ["Mn", "4e", 0, 0, 0.3784], ["F", "2b", 0, 0, 0.5], ["F", "4e", 0, 0, 0.2496], ["F", "16m", 0.2284, 0.2284, 0.3676]]}}, "values": {"formation_energy_eV_per_atom": -3.394, "energy_above_hull_meV_per_atom": 17, "band_gap_eV": 1.83, "gap_is_direct": false, "least_direct_gap_eV": 1.92, "density_g_per_cm3": 4.18, "volume_Å3_per_atom": 16.86, "magnetic_order": "antiferromagnetic", "kind_of_order_is_decided_in_this_method": true, "net_moment_μB_per_formula_unit": 0.0, "dimensions_of_bonding": 3, "is_polar": false, "nearest_neighbours_Å": {"Mn–F": 1.87, "Ba–F": 2.81, "Rb–F": 3.08}, "neighbours": {"Rb": "8 F at 3.08 Å [distorted RbF₈ cube]", "Ba": "12 F (8 at 2.81 and 4 at 2.86 Å) [BaF₁₂ cuboctahedron]", "Mn": "6 F (4 at 1.87, 1 at 1.99 and 1 at 2.14 Å) [MnF₆ octahedron, uneven bonds, angles 84 to 96°]", "F1": "2 Mn at 1.99 Å (180° apart)", "F2": "1 Mn at 2.14 Å and 4 Ba at 2.86 Å", "F3": "1 Mn at 1.87 Å, 2 Ba at 2.81 Å and 1 Rb at 3.08 Å"}, "shortest_distances_of_other_pairs_Å": {"Ba–Mn": 3.57, "Mn–Mn": 3.97}, "lowest_mixture_of_other_formulas": [{"formula": "BaMnF5", "space_group": "P2_12_12_1", "share_of_atoms": 0.583, "formation_energy_eV_per_atom": -3.454, "structure_is_from": "the Materials Project"}, {"formula": "Rb4Mn3F12", "space_group": "I4_1/amd", "share_of_atoms": 0.198, "formation_energy_eV_per_atom": -3.014, "structure_is_by_analogy": true}, {"formula": "BaF2", "space_group": "Fm-3m", "share_of_atoms": 0.125, "formation_energy_eV_per_atom": -4.197, "structure_is_from": "the Materials Project"}, {"formula": "Rb2MnF6", "space_group": "Fm-3m", "share_of_atoms": 0.094, "formation_energy_eV_per_atom": -2.939, "structure_is_from": "the Materials Project"}], "energy_above_that_mixture_meV_per_atom": 17}, "notes_on_the_results": {"notes": ["Through its 12 F, Ba shares faces with 4 Ba and 4 Mn, and corners with 4 Ba. Through its 6 F, Mn shares faces with 4 Ba, and a corner with 1 Mn (Mn–F–Mn 180°). That count leaves out Rb.", "Occupations of the d shells' natural orbitals, out of 1 for each spin, with U = 1.7 eV on Mn: Mn, majority 1.00 × 2, 0.99 × 2, 0.35 and minority 0.21, 0.14, 0.08, 0.07 × 2.", "The electrons with a U may settle in several states, and this is the lowest that a search found in this cell."]}, "run_times": {"relaxation_and_ground_state": ["The learned potential PET-OMat, first guess at the structure, which DFT may not use (16 atoms): 10 s on 4 vCPUs (AMD EPYC).", "r²SCAN+U single point, 12 runs (spin-polarised): from 11 s (16 atoms, 32 k-points, light settings) to 33 s (32 atoms, 16 k-points, light settings) on 4 vCPUs (Intel Xeon), summing to 4.4 min.", "r²SCAN+U single point, 3 runs (32 atoms, spin-polarised): from 24 s (32 k-points, light settings) to 25 s (100 k-points) on 16 vCPUs (Intel Xeon), summing to 74 s.", "r²SCAN+U search for the lowest filling of the orbitals, 2 runs (9 k-points, spin-polarised, light settings): 21 s (16 atoms) and 28 s (32 atoms) on 4 vCPUs (Intel Xeon).", "r²SCAN+U relaxation, 2 runs (spin-polarised): 14 s (16 atoms, 32 k-points, 7 steps) and 16 s (32 atoms, 16 k-points, 5 steps) on 16 vCPUs (Intel Xeon).", "r²SCAN+U single point with band energies, 2 runs (32 atoms, 100 k-points, spin-polarised): 42 s (bands at 14 k-points) and 64 s (bands at 30 k-points) on 16 vCPUs (Intel Xeon).", "Together these used 78 vCPU-minutes."]}}